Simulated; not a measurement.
{"formula": "Ba2TeSe3", "space_group": "Immm", "property": "Seebeck coefficient against doping and temperature", "of": {"carriers": "electrons"}, "method": {"name": "Boltzmann equation at a constant relaxation time, on r²SCAN's bands with spin–orbit coupling and without rVV10", "program": "The DFT code and BoltzTraP2 26.3.1", "known_error": "In our tests on six undoped semimetals at 300 K, it had the wrong sign in four, and missed the measured coefficients by 9 to 177 μV/K. In later tests with the DFT code on ScAs and WSi₂, whose bands overlap by over 1 eV, it had the right signs, and missed their small coefficients by up to 7 μV/K. Our only test on a doped crystal whose bands overlap by over 0.1 eV in r²SCAN was Cu₃SbSe₄, which is really a semiconductor, and there it missed measured coefficients by up to 340 μV/K. Our checks add no k-points between the lines that a note describes, so a value can occasionally be off by several times what they show, above all where many bands cross near an edge, as in a supercell."}, "notes": ["Each mass is that of one parabolic band with as many electrons and the same conductivity or Seebeck coefficient. Those are of the electrons alone, and count the undoped crystal's own among them. The Seebeck mass is null where no such band was found.", "While one sign of carrier conducts, the coefficient depends on how the relaxation time changes with energy, and not on its length. The second set of values has scattering in proportion to the density of states, which in doped crystals missed measurements by more, nearly always falling short, and sometimes had the wrong sign. Among undoped semimetals it had the measured sign in CoSi, NbP, NbAs, TaAs and ScAs, but on r²SCAN's bands not in Fe₂VAl.", "Doping only moves the Fermi level in the static crystal's bands, which is crude at 10²¹ per cm³. Phonon drag and polarons are left out, and whether the crystal can be so doped or so heated isn't calculated."], "caution": "Some of these results are doubtful; see the notes after them.", "values": {"net_doping_per_cm3": [1e+18, 1e+19, 1e+20, 1e+21], "seebeck_coefficient_microvolt_per_K": {"300 K": [-1, -1, null, null], "600 K": [-1, -1, -1, 2], "900 K": [-3, -3, -2, 2]}, "seebeck_coefficient_with_scattering_by_density_of_states_microvolt_per_K": {"300 K": [-5, -5, -5, -3], "600 K": [-11, -11, -11, -23], "900 K": [-22, -22, -22, -47]}, "seebeck_coefficient_by_axis_microvolt_per_K": {"a": {"300 K": [16, 16, 17, 38], "600 K": [32, 32, 34, 72], "900 K": [48, 49, 51, 98]}, "b": {"300 K": [-2, -2, null, null], "600 K": [-4, -4, -3, -1], "900 K": [-7, -7, -6, -2]}, "c": {"300 K": [null, null, null, null], "600 K": [31, 31, 30, 18], "900 K": [49, 49, 47, 33]}}, "conductivity_over_relaxation_time_1e18_per_ohm_m_s": {"300 K": [270, 270, 270, 260], "600 K": [270, 270, 270, 260], "900 K": [260, 260, 260, 260]}, "conductivity_over_relaxation_time_by_axis_1e18_per_ohm_m_s": {"a": {"300 K": [55, 55, 53, 27], "600 K": [55, 55, 52, 26], "900 K": [54, 54, 52, 26]}, "b": {"300 K": [740, 750, 750, 760], "600 K": [740, 740, 750, 760], "900 K": [740, 740, 740, 760]}, "c": {"300 K": [null, null, 0.38, null], "600 K": [0.4, 0.4, 0.39, 0.28], "900 K": [0.42, 0.41, 0.4, 0.28]}}, "undoped_seebeck_coefficient_microvolt_per_K": {"300 K": -1, "600 K": -1, "900 K": -3}, "undoped_seebeck_coefficient_with_scattering_by_density_of_states_microvolt_per_K": {"300 K": -5, "600 K": -11, "900 K": -22}, "undoped_seebeck_coefficient_by_axis_microvolt_per_K": {"a": {"300 K": 16, "600 K": 32, "900 K": 48}, "b": {"300 K": -2, "600 K": -4, "900 K": -7}, "c": {"300 K": null, "600 K": 31, "900 K": 49}}, "undoped_conductivity_over_relaxation_time_1e18_per_ohm_m_s": {"300 K": 270, "600 K": 270, "900 K": 260}, "undoped_conductivity_over_relaxation_time_by_axis_1e18_per_ohm_m_s": {"a": {"300 K": 55, "600 K": 55, "900 K": 54}, "b": {"300 K": 740, "600 K": 740, "900 K": 740}, "c": {"300 K": null, "600 K": 0.4, "900 K": 0.42}}, "undoped_carriers_of_each_sign_per_cm3": {"300 K": 1.1e+21, "600 K": 1.1e+21, "900 K": 1.1e+21}, "fermi_level_above_the_conduction_band_bottom_eV": {"300 K": [0.6, 0.6, 0.62, 0.83], "600 K": [0.6, 0.6, 0.62, 0.83], "900 K": [0.61, 0.61, 0.63, 0.83]}, "conductivity_mass_in_electron_masses": {"300 K": [0.13, 0.13, 0.14, 0.17], "600 K": [0.14, 0.14, 0.14, 0.17], "900 K": [0.14, 0.14, 0.14, 0.17]}, "seebeck_mass_in_electron_masses": {"300 K": [null, null, null, null], "600 K": [0.11, 0.1, 0.098, null], "900 K": [0.12, 0.12, 0.12, 0.065]}, "highest_power_factor_over_relaxation_time_1e10_W_per_m_K2_s": {"300 K": null, "600 K": null, "900 K": 0.29}, "doping_at_that_power_factor_per_cm3": {"300 K": null, "600 K": null, "900 K": 1e+17}, "seebeck_coefficient_at_that_power_factor_microvolt_per_K": {"300 K": null, "600 K": null, "900 K": -3}, "overlap_of_these_bands_eV": 1.03}, "structure": {"cell": {"a": 4.34, "b": 5.388, "c": 17.029}, "sites": [["Ba", "4i", 0, 0, 0.3542], ["Te", "2a", 0, 0, 0], ["Se", "2d", 0.5, 0, 0.5], ["Se", "4i", 0, 0, 0.1656]], "relaxed_in": "r²SCAN+rVV10", "starting_structure": "a calculated one from the Alexandria database"}, "ground_state": {"method": "r²SCAN+rVV10", "program": "dft", "energy_above_hull_meV_per_atom": 43, "magnetic_order": "none"}, "notes_on_the_results": {"notes": ["The undoped crystal's own electrons and holes change the coefficient by 10 μV/K or more up to 10²⁰ per cm³ at 300 K, up to 10²¹ at 600 K and up to 10²¹ at 900 K, and the second set's often at heavier doping and lower temperature too. Those values, of which some even have their sign reversed, hang on the overlap, and on giving electrons and holes the same relaxation time. r²SCAN can close a real gap. HSE06 gives these bands no gap.", "The bands have an overlap of 1.03 eV, against an overlap of 1.03 eV without spin–orbit coupling. A narrow gap or an overlap can change much with the method, and these results with it.", "Within 0.3 eV of their bottom, the conduction bands have minima at a point near k = (0.19, 0.5, 0.5) (4 valleys). Here k is in the reciprocal axes of the conventional cell. Valleys with a barrier of under 15 meV between them count as one. Where two bands cross, the interpolation can make the crossing look like a valley.", "The sums count the calculated bands' states within 1.2 eV of the band edges, with BoltzTraP2's limit on the Fermi function's argument (fd._FD_XMAX) set to 60. For the second set, our script finds the mean squared velocity at each energy in bins of 0.005 meV, on up to eight randomly shifted k-meshes.", "BoltzTraP2 interpolated the bands from 1,311 k-points that symmetry leaves distinct, and misses further points in and around the overlap by about 4 meV. The crystal's lattice planes lie up to 8.5 Å apart, so each k-point near a band edge was put on a line of 16 across the zone, at right angles to those planes. As a check, the sums were repeated with lines of half as many, and with a Fourier series that is smoother from one line to the next, and on a coarser mesh of the interpolated bands, each time with other random shifts. That changes the given tables of Seebeck coefficients and conductivities by 5% or less, with a coefficient's size taken as at least 86 μV/K and at most 500. Any that it changes by over 5%, or doesn't give, is null, as is an axis's coefficient wherever its conductivity is. So is any mass or power factor that rests on one, or itself changes by over 10%, or whose best doping isn't settled.", "If the real crystal has a gap, even HSE06 may leave it too narrow or closed, since the structure was relaxed without one, which can move the bonds that set it.", "The undoped values hang on the overlap, and the coefficient above all on the assumption that electrons and holes have the same relaxation time.", "The values without an axis are for grains of all orientations side by side. It can conduct under 5% as well along a and along c as it does at best, so the coefficient there is of little use, and a few carriers of the other sign can set it.", "The highest power factor is sought among the dopings of 10¹⁷ to 10²¹ per cm³ that give the coefficient the carriers' own sign, and leave the Fermi level within 0.5 eV of the overlap. At 900 K it is still rising at one of those limits. At 900 K its coefficient is under 100 μV/K in size, so the carriers' own conduction of heat would leave a poor thermoelectric."]}, "run_times": {"this_property": ["r²SCAN single point, 2 runs (6 atoms): 12 s (64 k-points) and 17 s (480 k-points) on 4 vCPUs (AMD EPYC).", "r²SCAN single point with band energies (6 atoms, 240 k-points, bands at 220 k-points): 13 s on 16 vCPUs (AMD EPYC).", "r²SCAN+SOC single point with band energies, 4 runs (6 atoms, 288 k-points): from 26 s (bands at 48 k-points) to 65 s (bands at 260 k-points) on 16 vCPUs (Intel Xeon), summing to 3.4 min.", "r²SCAN+SOC single point with band energies, 3 runs (6 atoms, 288 k-points, bands at 179 k-points): 2.1 to 2.2 min each on 4 vCPUs (Intel Xeon), summing to 6.5 min.", "BoltzTraP2, band interpolation and Boltzmann transport, 4 runs (6 atoms, 7 bands): from 36 s to 77 s (both of those: 1,311 irreducible k-points) on 4 vCPUs (AMD EPYC), summing to 3.7 min.", "BoltzTraP2, band interpolation and search for valleys (6 atoms, 7 bands, 780 irreducible k-points): 21 s on 4 vCPUs (Intel Xeon).", "Together these used 1.7 vCPU-hours."]}}